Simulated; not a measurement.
{"formula": "ZnPtF6", "space_group": "P-31c", "property": "spin–orbit splittings at the band edges", "method": {"name": "r²SCAN with spin–orbit coupling", "program": "dft", "known_error": "In our tests on 11 semiconductors with no atom heavier than tellurium, r²SCAN's split-off energies were typically 5% under the measured ones (in Carrier and Wei, arXiv:cond-mat/0403409), while its gaps are usually too narrow, and its spin splittings have had only one test against measurement (Sakano et al., arXiv:1205.3005)."}, "notes": ["The bands, and so the gap, were made self-consistent with spin–orbit coupling, with no atom moved.", "The crystal has an inversion, which with time reversal keeps every level twofold, so no band's spins are split.", "The remaining notes are on the crystal's structure and ground state.", "In our tests on compounds of Rh, Ir, Pd, Pt or Au with oxygen or a halogen, the gap in r²SCAN was typically 30 to 50% narrower than HSE06's, which may itself be too wide.", "With spin–orbit coupling a gap in r²SCAN is usually too narrow, so it needn't be nearer the real one than the gap without."], "caution": "The crystal's structure or ground state is in some doubt; see the notes after the results.", "structure": {"cell": {"a": 4.908, "c": 9.3}, "sites": [["Zn", "2c", "1/3", "2/3", 0.25], ["Pt", "2b", 0, 0, 0], ["F", "12i", 0.0086, 0.3262, 0.1223]], "relaxed_in": "r²SCAN", "starting_structure": "a calculated one from the Alexandria database"}, "values": {"r²SCAN_gap_without_the_coupling_eV": 2.68, "r²SCAN_gap_with_the_coupling_eV": 2.47, "valence_top_at": "Γ", "conduction_bottom_at": "M", "valence_spin_splitting_meV": 0, "valence_spin_splitting_coefficient_α_eV_Å": 0, "conduction_spin_splitting_meV": 0, "conduction_spin_splitting_coefficient_α_eV_Å": 0}, "ground_state": {"method": "r²SCAN", "program": "dft", "energy_above_hull_meV_per_atom": 5, "magnetic_order": "none"}, "notes_on_the_results": {"notes": ["Without the coupling, neither edge is a threefold level that lies clear of the other bands, so no split-off energy is given.", "The remaining notes are on the crystal's structure and ground state.", "The crystal lies 5 meV per atom above another structure of this formula, a measured one (COD 1536605) in space group R-3."]}, "run_times": {"this_property": ["r²SCAN+SOC single point with band energies (16 atoms, 75 k-points, with a search for the band edges over many further k-points): 9 s on 16 vCPUs (AMD EPYC)."]}}